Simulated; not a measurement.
{"formula": "Fe2Rh5Ir", "space_group": "I4/mmm", "property": "orbital make-up of the electronic states", "method": {"name": "r²SCAN, with Löwdin's projections of the states", "program": "our DFT code", "known_error": "In our tests on 61 crystals, our DFT code and VASP agreed within 0.05 eV on a centre and 1 point on a share nine times in ten, but another choice of orbitals often changes a share by 10 to 60% of itself, and typically moves a centre by 0.1 eV, or by 0.3 for an early metal's d and 0.7 for a metal's p."}, "notes": ["Our DFT code projects the states on free atoms' orbitals, made orthogonal by Löwdin's method, and our own script averages over energy, so counts and shares are approximate.", "A shell's centre is the mean energy of the middle 80% of its filled states, over all its element's atoms, and its marks are the means around their 10% and 90% points. Its count includes its share of the bonds, so a formally empty shell has one too.", "Energies are from the Fermi level, and states are counted down to −12 eV. A shell may have gaps between its marks, so its centre is a mean and needn't be a level. Weight in a distant band can pull a mark far out, and the centre too.", "Densities of states are of both spins, and are converged to about 5%, except beside narrow peaks and in dips. Those at the Fermi level are averaged over about 0.1 eV, so beside a steep edge they take in its tail.", "The rest of the states lies in shells that aren't named, such as most elements' outer s, or in no orbital, as between the atoms. Most metals' empty p shells aren't projected on, so their neighbours' counts and shares take in part of that weight.", "These states are calculated without spin–orbit coupling, which would split Ir 5d.", "The remaining notes are on the crystal's structure and ground state.", "r²SCAN puts the magnetic metals Cr, Fe and Co too low in energy beside many of their compounds, so one that has been made can seem unstable, most of all where that element is among its competing phases.", "r²SCAN can give a metal moments that are too large, or that the real one lacks, and can choose the wrong order."], "caution": "The crystal's structure or ground state is in some doubt; see the notes after the results.", "structure": {"cell": {"a": 5.343, "c": 7.571}, "sites": [["Fe", "4c", 0, 0.5, 0], ["Rh", "2a", 0, 0, 0], ["Rh", "8f", 0.25, 0.25, 0.25], ["Ir", "2b", 0, 0, 0.5]], "relaxed_in": "r²SCAN", "starting_structure": "a calculated one from the Alexandria database"}, "values": {"filled_shells": {"Fe 3d": {"electrons_per_atom": 6.4, "centre_eV": -3.67, "lower_mark_eV": -5.5, "upper_mark_eV": -1.1}, "Rh 4d": {"electrons_per_atom": 8.3, "centre_eV": -2.93, "lower_mark_eV": -5.4, "upper_mark_eV": -0.7}, "Ir 5d": {"electrons_per_atom": 7.9, "centre_eV": -3.3, "lower_mark_eV": -5.7, "upper_mark_eV": -0.6}}, "states_at_the_fermi_level_per_eV_per_atom": 0.88, "mean_states_per_eV_per_atom_in_ranges_from_the_fermi_level": {"−1.5 to 0 eV": 1.29, "−0.3 to 0 eV": 0.92, "0 to 0.3 eV": 0.86, "0 to 1.5 eV": 1.07}, "shares_at_the_fermi_level_percent": {"Rh 4d": 58, "Fe 3d": 16, "Ir 5d": 13, "the rest": 12}, "states_at_the_fermi_level_per_eV_per_atom_of_its_element": {"Fe 3d": 0.56, "Rh 4d": 0.82, "Ir 5d": 0.93}}, "ground_state": {"method": "r²SCAN", "program": "our DFT code", "energy_above_hull_meV_per_atom": 32, "magnetic_order": "antiferromagnetic"}, "notes_on_the_results": {"notes": ["Within 1.5 eV of the Fermi level the density of states, per eV and atom and averaged over about 0.1 eV, is highest (1.62) at −0.95 eV. Within 1.5 eV of the Fermi level it is lowest (0.78) at +0.30 eV.", "The remaining notes are on the crystal's structure and ground state.", "In its magnetic order, a distortion shifts atoms by up to 0.01 Å, which is averaged out in the structure that is given."]}, "run_times": {"this_property": ["Our DFT code, r²SCAN single point with density of states (32 atoms, 140 k-points, 648-point k-mesh for the density of states, spin-polarised): 12 min on 16 vCPUs (AMD EPYC)."]}}